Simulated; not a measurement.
{"formula": "Sr2ZnBiP", "space_group": "P2_1/m", "property": "self-trapping of a carrier as a small polaron", "of": {"carrier": "hole"}, "method": {"name": "r²SCAN+rVV10 supercell at one k-point, searched from several distortions in PBEsol, with the carrier's self-interaction avoided by taking its energy from an orbital of the distorted, neutral cell and its forces from a run with a twentieth of it", "program": "VASP 6.6.1, with our DFT code for the permittivities", "known_error": "In 34 cases in oxides and halides, of which only three were free holes, it agreed with measurement on whether a carrier traps itself."}, "notes": ["A starting distortion around a single atom was calculated for Bi and P, and for no other element.", "Only a few of the crystal's bonds and sites were distorted, so a trap elsewhere isn't ruled out.", "The values leave out spin–orbit coupling.", "The remaining notes are on the crystal's structure and ground state.", "Without spin–orbit coupling, the gap in r²SCAN+rVV10 of a compound of Pb, Bi or Po can be far wider than the real one, as it is in PbTe and Bi₂Te₃.", "With spin–orbit coupling a gap in r²SCAN+rVV10 is usually too narrow, so it needn't be nearer the real one than the gap without."], "structure": {"cell": {"a": 7.585, "b": 4.484, "c": 9.378, "beta": 106.74}, "sites": [["Sr", "2e", 0.1946, 0.25, 0.3932], ["Sr", "2e", 0.2259, 0.25, 0.9733], ["Zn", "2e", 0.5191, 0.25, 0.74], ["Bi", "2e", 0.6938, 0.25, 0.3014], ["P", "2e", 0.8286, 0.25, 0.8235]], "relaxed_in": "r²SCAN+rVV10", "starting_structure": "a calculated one from the Alexandria database"}, "values": {"trapping_energy_eV": 0.0}, "ground_state": {"method": "r²SCAN+rVV10", "program": "our DFT code", "energy_above_hull_meV_per_atom": 3, "magnetic_order": "none"}, "notes_on_the_results": {"notes": ["The supercell has 50 atoms, and its images lie 11.2 Å apart. In that cell, at one mean-value k-point, away from Γ, VASP relaxed two starting distortions with PBEsol, in which none bound the hole, and then the likeliest of them with r²SCAN+rVV10. In r²SCAN+rVV10, at that k-point, the undistorted cell's highest filled orbital is 53% on Bi, 25% on P, 14% on Zn and 8% on Sr, counting only what lies within spheres about the atoms.", "No self-trapped hole was found. From the likeliest starting structure it spread too far to count as localised in both functionals, even when the forces that it exerts on the atoms were artificially increased. So the trapping energy is given as 0. A large polaron, wider than the cell, isn't ruled out."]}, "run_times": {"this_property": ["Our DFT code, r²SCAN single point, 2 runs (10 atoms): 10 s (36 k-points) and 22 s (120 k-points) on 4 vCPUs (AMD EPYC).", "Our DFT code, r²SCAN single point with band energies (10 atoms, 72 k-points, bands at 134 k-points): 13 s on 16 vCPUs (AMD EPYC).", "Our DFT code, r²SCAN single point with band energies, 2 runs (10 atoms, 72 k-points): 16 s (bands at 16 k-points) and 16 s (bands at 15 k-points) on 4 vCPUs (AMD EPYC).", "Our DFT code, r²SCAN DFPT Γ-point phonons, permittivity and Born charges with their ground state (10 atoms, 120 k-points, further k-points of its own for the field's response): 1.9 min on 16 vCPUs (AMD EPYC).", "pydefect, finite-size charge corrections: 2 s on 4 vCPUs (Intel Xeon)."]}}